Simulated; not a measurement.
{"formula": "TaWMo2", "space_group": "Imm2", "property": "optical response and colour of a metal", "method": {"name": "r²SCAN", "program": "dft", "known_error": "In our tests on 21 metals, its reflectance near 633 nm missed the measured one by 4 percentage points in the median, but by 19 to 28 in copper, TiN and AuAl₂, and in an earlier test by 38 in VN."}, "notes": ["The spectrum is that of independent particles, without local fields or spin–orbit coupling. The free electrons' damping isn't calculated, but taken as 0.1 eV. The transitions between bands are smeared by 0.1 eV, and their lifetimes, which would smooth peaks and dips, are left out.", "A reflectance is a flat surface's at normal incidence, and the colour is that of its mirror reflection in daylight. They and ε are means over polarisations. The film is free-standing and has that mean ε, and the sunlight is AM1.5G. The sphere is far smaller than the wavelength, and a value for a range is a mean over photon energy.", "The lowest plasmon is taken as the first energy at which ε₁ rises through zero with an ε₂ under 2, or under 5 if that zero is sharp. The strongest peak of energy loss can lie far higher. Over 8 eV ε₁ often grazes zero, so the plasmon can be many eV wide, and another zero could have counted. Its energy hasn't been tested against measurement."], "caution": "The crystal's structure or ground state is in some doubt; see the notes after the results.", "values": {"unscreened_plasma_energy_of_free_electrons_eV": 6.93, "least_unscreened_plasma_energy_over_polarisations_eV": 6.59, "polarisation_of_plasmon_and_onset": "none, as they are those of the mean ε", "lowest_plasmon_eV": 10.72, "interband_onset_eV": null, "reflectance_percent": {"450 nm": 55, "550 nm": 56, "633 nm": 58, "650 nm": 58}, "permittivity_at_633_nm": {"ε1": -0.47, "ε2": 25}, "interband_ε2": {"0.5 eV": 38, "0.75 eV": 33, "1 eV": 35, "1.25 eV": 35, "1.5 eV": 31, "2 eV": 24, "3 eV": 24, "5 eV": 21}, "plasmonic_quality_−ε1/ε2_at_633_nm": 0.02, "colour_CIELAB": {"L*": 80, "a*": 1, "b*": 1, "C*": 1}, "sunlight_absorbed_by_an_opaque_piece_percent": 36, "daylight_through_a_10_nm_film_percent": 18, "width_of_hyperbolic_range_eV": 0.0, "absorption_of_a_small_sphere_in_water_um2_per_um3": {"400 to 700 nm": 10, "700 to 1350 nm": 4.1}, "mean_interband_ε2_from_800_to_2500_nm": 34}, "structure": {"cell": {"a": 3.186, "b": 4.498, "c": 9.04}, "sites": [["Ta", "2a", 0, 0, 0], ["W", "2b", 0, 0.5, 0.2447], ["Mo", "2a", 0, 0, 0.4986], ["Mo", "2b", 0, 0.5, 0.7526]], "relaxed_in": "r²SCAN", "starting_structure": "a calculated one from the Alexandria database"}, "ground_state": {"method": "r²SCAN", "program": "dft", "energy_above_hull_meV_per_atom": 17, "magnetic_order": "none"}, "notes_on_the_results": {"notes": ["The free electrons' plasma energy is 6.93 eV (7.0 along a, 7.1 along b and 6.6 along c). The mean ε₁ first rises through zero at 1.99 eV, but with an ε₂ of 25 that is too damped to count as a plasmon. The lowest zero that is sharp, or has little loss, is the plasmon at 10.72 eV.", "The mean ε₂ of the transitions between bands is already over 1 at 0.3 eV, the lowest energy that is looked at, so no onset is given. A clear window, in which it stays under 1 just above the plasmon, is looked for only where the plasmon lies under 5 eV.", "At 633 nm, by axis, ε is −0.39 + 27i along a, −2.8 + 23i along b and 1.8 + 24i along c. Depending on the polarisation, it reflects 59% along a, 58% along b and 56% along c, a contrast of 3 points.", "The absorption of a small sphere of it in water has no strong, clear peak between 0.5 and 5 eV, but rises to 26 μm² per μm³ by 5 eV. The sphere's plasmon needs ε₁ near −3.5 and a small ε₂.", "From 3.33 eV to 3.71 eV, ε₁ is negative for one polarisation and positive for another, and that is the widest of several such stretches. But to count as hyperbolic it has to be larger in size than ε₂ in both, and no such range is 0.05 eV wide. Within that stretch it comes nearest at 3.58 eV, where ε is −0.62 + 18i along a, 0.76 + 19i along b and −0.74 + 18i along c.", "The remaining notes are on the crystal's structure and ground state.", "Another structure of this formula, one from OQMD in space group Fm-3m, lies 14 meV per atom below the crystal."]}, "run_times": {"this_property": ["r²SCAN single point with independent-particle optics (4 atoms, 960 k-points, 480-point k-mesh for the optics, 70 bands, k·p interpolation between the k-points): 2.5 min on 4 vCPUs (Intel Xeon)."]}}